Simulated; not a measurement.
{"formula": "BAs", "space_group": "F-43m", "property": "a dopant's or impurity's charge states, levels and formation energy", "of": {"defect": "Sb on B's site"}, "series": ["Guests on B's site in BAs (F-43m)", "Sb on B's site in different crystals"], "results": {"r²SCAN": {"method": {"name": "r²SCAN supercell at one k-point, searched from several starting structures in PBEsol, corrected for its size, and set against HSE06's band edges, with the energies of the states that are stable or nearly so from a larger supercell of 128 atoms at four k-points", "program": "VASP 6.6.1 for the supercells and the alignment of the band edges, and our DFT code for the host's permittivities, gap in HSE06 and competing phases, with our own scripts for the search, the relaxations and the size correction", "known_error": "As it's run here, against 16 measured levels of s and p elements on a site (12 in Si or Ge), this method was 0.09 eV off on average, or 7% of the gap (34% at worst), where guessing mid-gap is 31% off. That passed our mark. It gave no value for 2 more. The tests of the method as it's run here weren't blind: the calculation, and our rules for which values count, were refined after results on those cases had been seen, though nothing was fitted to them. Formation energies were checked only for 8 interstitial 3d metals in Si, and were 0.43 eV (16%) from measured ones on average, and mostly too low.", "formation_energies": "They are VASP's, all lowered by 0.07 eV, which is our DFT code's difference from it on single points at a charge of +2, each with its own elements. That is because VASP's PAW files here are lighter."}, "values": {"host_band_gap_in_HSE06_eV": 1.83, "stable_charges": [2, 1, 0], "further_charges_may_be_stable": true, "transition_levels": [{"charges": "+2/+1", "above_valence_band_eV": 0.94, "below_conduction_band_eV": 0.88}, {"charges": "+1/0", "above_valence_band_eV": 1.41, "below_conduction_band_eV": 0.42}], "formation_energy_with_fermi_level_at_valence_band_top_eV": {"+2": 3.43, "+1": 4.37, "0": 5.78}, "formation_energy_with_fermi_level_in_mid_gap_eV": 5.25, "growth_for_these_energies": {"favours_the_defect": "most", "chemical_potentials_from_elements_at_0_K_eV": {"Sb": 0.0, "B": -0.24}, "in_equilibrium_with": ["the phases into which the crystal would decompose, in its place", "elemental As", "elemental Sb", "solid B₆As from the Materials Project"]}, "unpaired_electrons": {"+2": 0, "+1": 1, "0": 0}, "capture_of_a_carrier": {"check_of_the_relaxation_energy": {"method": "r²SCAN in VASP, on its own structures, corrected for each cell's size", "in_the_first_supercell_at_one_k_point_eV": 0.09, "in_128_atoms_with_four_k_points_eV": 0.07}, "charge_before": 1, "captures": "hole", "zero_phonon_line_eV": 0.94, "relaxation_energy_eV": 0.09, "mean_phonon_energy_meV": 45, "huang_rhys_factor": 2.1, "classical_barrier_to_nonradiative_capture_eV": 1.94, "emission_peak_if_radiative_eV": 0.85, "emission_width_at_300_K_eV": 0.18}}, "bader_charges": {"method": "Bader's partition of r²SCAN's density in our DFT code, on VASP's structures and spins, in units of e. They are usually much smaller than formal charges.", "by_the_cell's_charge": {"+2": {"guest": 0.57, "atom_that_it_replaces": 0.21, "nearest_neighbours": [{"element": "As", "count": 4, "mean_charge": -0.32, "in_the_perfect_crystal": -0.21}]}, "+1": {"guest": 0.52, "atom_that_it_replaces": 0.21, "nearest_neighbours": [{"element": "As", "count": 4, "mean_charge": -0.36, "in_the_perfect_crystal": -0.21}]}, "0": {"guest": 0.52, "atom_that_it_replaces": 0.21, "nearest_neighbours": [{"element": "As", "count": 4, "mean_charge": -0.36, "in_the_perfect_crystal": -0.21}]}}}, "second_code": {"method": "Our DFT code repeated the stable states in r²SCAN as single points on VASP's structures and spins, with its own PAW files and its own energies of the elements. It then searched each for a lower electronic state, with the spin free and the atoms held. The structures, the band edges, any change in a larger supercell and any hydrogen-like estimate are taken from the first calculation, so those aren't checked.", "levels_above_valence_band": {"(+2/+1)": {"VASP_eV": 0.94, "dft_eV": 0.96, "difference_as_percent_of_the_gap": 0.8}, "(+1/0)": {"VASP_eV": 1.41, "dft_eV": 1.42, "difference_as_percent_of_the_gap": 0.5}}, "formation_energy_from_the_elements_in_mid_gap": {"VASP_eV": 5.57, "dft_eV": 5.5, "difference_as_percent": -1.3}, "search_by_charge": {"+2": "It found no state more than 0.05 eV lower.", "+1": "It found no state more than 0.05 eV lower.", "0": "It found no state more than 0.05 eV lower."}}, "g0w0": {"method": "Our DFT code ran G₀W₀ from r²SCAN, without spin–orbit coupling, on the host's own cell, with a k-mesh of 5×5×5, and on the defect's closed shells, with the supercell's 54 sites and one k-point. A closed shell's quasiparticle gives the level with the atoms held, and our own code corrects that for the cell's size, taking its charge as a point. VASP's energy of the relaxation that follows is added where an electron leaves, and subtracted where one arrives. A level that takes several electrons at once is the mean of its steps. These levels weren't converged in the cell's size or checked against measurements, and a d or f level can depend strongly on the functional from which G₀W₀ starts.", "host's_gap_eV": 2.01, "levels": {"(+2/+1)": {"r²SCAN's_level_as_percent_of_HSE06's_gap": 52, "G₀W₀'s_level_above_its_valence_band_eV": 1.05, "as_percent_of_its_gap": 52, "steps": [{"from_charge": 2, "to_charge": 1, "G₀W₀'s_level_with_the_atoms_held_eV": 1.19, "r²SCAN's_relaxation_energy_eV": 0.08, "change_in_a_larger_supercell_eV": -0.07}]}, "(+1/0)": {"r²SCAN's_level_as_percent_of_HSE06's_gap": 77, "G₀W₀'s_level_above_its_valence_band_eV": 1.56, "as_percent_of_its_gap": 78, "steps": [{"from_charge": 0, "to_charge": 1, "G₀W₀'s_level_with_the_atoms_held_eV": 1.25, "r²SCAN's_relaxation_energy_eV": 0.29, "change_in_a_larger_supercell_eV": 0.02}]}}}}, "HSE06": {"method": {"name": "HSE06 supercell at one k-point, with the atoms relaxed from where r²SCAN left them after a search in PBEsol, and corrected for its size, with r²SCAN's changes of energy in a larger supercell of 128 atoms at four k-points", "program": "Our DFT code, after the semilocal runs in VASP 6.6.1, with our own scripts for the search, the relaxations and the size correction", "known_error": "As it's run here, against 18 measured levels of s and p elements on a site (13 in Si or Ge), this method was 0.08 eV off on average, or 9% of the gap (36% at worst), and mostly too high, where guessing mid-gap is 32% off. That passed our mark. The tests of the method as it's run here weren't blind: the calculation, and our rules for which values count, were refined after results on those cases had been seen, though nothing was fitted to them."}, "values": {"host_band_gap_eV": 1.83, "stable_charges": [2, 1, 0], "further_charges_may_be_stable": true, "transition_levels": [{"charges": "+2/+1", "above_valence_band_eV": 0.99, "below_conduction_band_eV": 0.84}, {"charges": "+1/0", "above_valence_band_eV": 1.42, "below_conduction_band_eV": 0.41}]}}, "DD-RSH-CAM": {"method": {"name": "DD-RSH-CAM supercell at one k-point, with the atoms relaxed from where r²SCAN left them after a search in PBEsol, and corrected for its size, with r²SCAN's changes of energy in a larger supercell of 128 atoms at four k-points", "program": "Our DFT code, after the semilocal runs in VASP 6.6.1, with our own scripts for the search, the relaxations and the size correction", "known_error": "As it's run here, against 16 measured levels of s and p elements on a site (13 in Si or Ge), this method was 0.10 eV off on average, or 10% of the gap (42% at worst), and mostly too high, where guessing mid-gap is 31% off. That passed our mark. It gave no value for 2 more. The tests of the method as it's run here weren't blind: the calculation, and our rules for which values count, were refined after results on those cases had been seen, though nothing was fitted to them."}, "values": {"host_band_gap_eV": 1.79, "stable_charges": [2, 1, 0], "further_charges_may_be_stable": true, "transition_levels": [{"charges": "+2/+1", "above_valence_band_eV": 0.93, "below_conduction_band_eV": 0.87}, {"charges": "+1/0", "above_valence_band_eV": 1.37, "below_conduction_band_eV": 0.42}], "capture_of_a_carrier": {"check_of_the_relaxation_energy": {"method": "r²SCAN in VASP, on its own structures, corrected for each cell's size", "in_the_first_supercell_at_one_k_point_eV": 0.09, "in_128_atoms_with_four_k_points_eV": 0.07}, "charge_before": 1, "captures": "hole", "zero_phonon_line_eV": 0.93, "relaxation_energy_eV": 0.08, "mean_phonon_energy_meV": 45, "huang_rhys_factor": 1.7, "classical_barrier_to_nonradiative_capture_eV": 2.32, "emission_peak_if_radiative_eV": 0.85, "emission_width_at_300_K_eV": 0.17}}}}, "formation_energy_from_the_elements_in_mid_gap": {"about": "The guest comes from its element at 0 K, and any atom that it replaces returns to its own, so no compound limits their chemical potentials. The Fermi level is in the middle of HSE06's gap, and each method has its own lowest charge there. The elements have r²SCAN's structures and magnetic orders in each method, but for weak moments and moves worth under 0.05 eV, and any change that r²SCAN found in a larger supercell is added in each. Unless it's noted otherwise, the r²SCAN and rev-vdW-DF2 values are VASP's, shifted by our DFT code's difference from it on single points in r²SCAN. The HSE06 value comes from the same code and supercells as its levels, with no dispersion forces. The rev-vdW-DF2 value comes from single points in VASP on r²SCAN's structures and spins, at each charge within 0.5 eV of the lowest in r²SCAN. HSE06's and rev-vdW-DF2's formation energies haven't been checked against measurements. The charge in mid-gap is +2 in r²SCAN, +2 in HSE06, +1 in rev-vdW-DF2.", "r²SCAN": {"program": "VASP, shifted towards our DFT code", "charge": 2, "energy_eV": 5.5}, "HSE06": {"program": "our DFT code", "charge": 2, "energy_eV": 5.33, "by_charge_with_fermi_level_at_valence_band_top_eV": {"+2": 3.51, "+1": 4.49, "0": 5.91}}, "rev-vdW-DF2": {"program": "VASP, shifted towards our DFT code", "charge": 1, "energy_eV": 5.43}, "agreement": {"on_the_sign": "they agree", "spread_eV": 0.17, "spread_as_percent_of_the_mean_size": 3}}, "explaining_quantities": {"about": "These are for the first supercell, and the charges that came out stable, except those whose energy is only an estimate. Each functional relaxes from the last one's structure, and stops once it's predicted to gain under 8 meV more (16 in r²SCAN, after its first step), so distances may be a few hundredths of an Å off its own minimum, or still the last one's. One k-point can split bonds that should be equal, by as much as 6% for a soft centre in a narrow gap, and so a splitting of that size doesn't show a real distortion. A guest's move off its site may be false too. Orbitals are Kohn–Sham ones at the supercell's one k-point, which misses the band edges, and count from that functional's own valence-band top with no correction for the cell's charge, so they aren't transition levels. The nearest atoms needn't all be bonded.", "host_band_edges_on_r²SCAN's_structure_with_the_mean_potentials_aligned": {"r²SCAN": {"valence_band_top_eV": 0.0, "conduction_band_bottom_eV": 1.37}, "HSE06": {"valence_band_top_eV": -0.3, "conduction_band_bottom_eV": 1.52}}, "host_static_permittivity_in_r²SCAN_principal_values": [9.4, 9.4, 9.4], "r²SCAN": {"moments_and_shares": "within VASP's atomic spheres", "nearest_atoms_of_the_replaced_atom_Å": {"As": [2.07, 2.07, 2.08, 2.08]}, "by_charge": {"+2": {"nearest_atoms_Å": {"As": [2.43, 2.43, 2.44, 2.44]}, "guest_off_its_site_Å": 0.07, "largest_move_of_a_host_atom_Å": 0.4, "the_cell's_moment_μB": 0, "highest_filled_orbital": {"eV": -0.4, "percent_on_the_guest": 2}, "lowest_empty_orbital": {"eV": 1.33, "percent_on_the_guest": 13}}, "+1": {"nearest_atoms_Å": {"As": [2.46, 2.46, 2.46, 2.47]}, "guest_off_its_site_Å": 0.02, "largest_move_of_a_host_atom_Å": 0.41, "the_cell's_moment_μB": 1, "moment_on_the_guest_μB": 0.06, "highest_filled_orbital": {"eV": 1.17, "percent_on_the_guest": 14}, "lowest_empty_orbital": {"eV": 1.43, "percent_on_the_guest": 12}}, "0": {"nearest_atoms_Å": {"As": [2.49, 2.49, 2.52, 2.61]}, "largest_move_of_a_host_atom_Å": 0.92, "the_cell's_moment_μB": 0, "highest_filled_orbital": {"eV": 0.94, "percent_on_the_guest": 12}, "lowest_empty_orbital": {"eV": 1.86, "percent_on_the_guest": 6}}}}, "HSE06": {"moments_and_shares": "Hirshfeld's and Voronoi's, in our DFT code", "nearest_atoms_of_the_replaced_atom_Å": {"As": [2.07, 2.07, 2.08, 2.08]}, "by_charge": {"+2": {"nearest_atoms_Å": {"As": [2.41, 2.42, 2.43, 2.43]}, "guest_off_its_site_Å": 0.06, "largest_move_of_a_host_atom_Å": 0.39, "the_cell's_moment_μB": 0, "highest_filled_orbital": {"eV": -0.49, "percent_on_the_guest": 2}, "lowest_empty_orbital": {"eV": 1.87, "percent_on_the_guest": 8}}, "+1": {"nearest_atoms_Å": {"As": [2.45, 2.46, 2.46, 2.46]}, "guest_off_its_site_Å": 0.0, "largest_move_of_a_host_atom_Å": 0.39, "the_cell's_moment_μB": 1, "moment_on_the_guest_μB": 0.09, "highest_filled_orbital": {"eV": 1.37, "percent_on_the_guest": 9}, "lowest_empty_orbital": {"eV": 1.92, "percent_on_the_guest": 7}}, "0": {"nearest_atoms_Å": {"As": [2.46, 2.47, 2.5, 2.64]}, "largest_move_of_a_host_atom_Å": 0.94, "the_cell's_moment_μB": 0, "highest_filled_orbital": {"eV": 1.06, "percent_on_the_guest": 9}, "lowest_empty_orbital": {"eV": 2.34, "percent_on_the_guest": 5}}}}, "DD-RSH-CAM": {"moments_and_shares": "Hirshfeld's and Voronoi's, in our DFT code", "nearest_atoms_of_the_replaced_atom_Å": {"As": [2.07, 2.07, 2.08, 2.08]}, "by_charge": {"+2": {"no_atom_moved_in_this_functional": true, "nearest_atoms_Å": {"As": [2.43, 2.43, 2.44, 2.44]}, "guest_off_its_site_Å": 0.07, "largest_move_of_a_host_atom_Å": 0.4, "the_cell's_moment_μB": 0, "highest_filled_orbital": {"eV": -0.46, "percent_on_the_guest": 2}, "lowest_empty_orbital": {"eV": 1.83, "percent_on_the_guest": 7}}, "+1": {"no_atom_moved_in_this_functional": true, "nearest_atoms_Å": {"As": [2.46, 2.46, 2.46, 2.47]}, "guest_off_its_site_Å": 0.02, "largest_move_of_a_host_atom_Å": 0.41, "the_cell's_moment_μB": 1, "moment_on_the_guest_μB": 0.07, "highest_filled_orbital": {"eV": 1.24, "percent_on_the_guest": 8}, "lowest_empty_orbital": {"eV": 1.89, "percent_on_the_guest": 7}}, "0": {"nearest_atoms_Å": {"As": [2.47, 2.48, 2.51, 2.62]}, "largest_move_of_a_host_atom_Å": 0.93, "the_cell's_moment_μB": 0, "highest_filled_orbital": {"eV": 0.99, "percent_on_the_guest": 8}, "lowest_empty_orbital": {"eV": 2.31, "percent_on_the_guest": 5}}}}}, "structure": {"host": {"relaxed_in": "r²SCAN", "relaxed_by": "our DFT code", "cell": {"a": 4.784}, "sites": [["B", "4a", 0, 0, 0], ["As", "4c", 0.25, 0.25, 0.25]], "starting_structure": "a measured one from the Crystallography Open Database"}, "defect_in_r²SCAN": {"supercell_vectors_Å": [[-7.177, 0.0, 7.177], [0.0, 7.177, 7.177], [-7.177, 7.177, 0.0]], "the_16_nearest_atoms_from_the_guest_by_charge_Å": {"+2": [["As", 1.43, -1.44, -1.35], ["As", 1.37, 1.38, 1.46], ["As", -1.43, 1.44, -1.35], ["As", -1.38, -1.38, 1.46], ["B", -0.02, -2.44, -2.37], ["B", 2.44, 0.01, -2.37], ["B", 0.01, 2.44, -2.37], ["B", -2.44, -0.01, -2.37], ["B", 2.42, 2.43, 0.06], ["B", -2.43, -2.43, 0.06], ["B", 2.43, -2.44, 0.1], ["B", -2.44, 2.44, 0.1], ["B", 2.42, -0.03, 2.5], ["B", -2.43, 0.03, 2.5], ["B", -0.04, 2.43, 2.5], ["B", 0.03, -2.43, 2.5]], "+1": [["As", 1.41, 1.42, 1.42], ["As", -1.42, -1.42, 1.42], ["As", -1.43, 1.43, -1.41], ["As", 1.43, -1.43, -1.41], ["B", -0.02, -2.44, -2.41], ["B", -2.44, -0.01, -2.41], ["B", 2.43, 0.01, -2.41], ["B", 0.01, 2.44, -2.41], ["B", 2.43, -2.43, 0.05], ["B", -2.43, 2.43, 0.05], ["B", 2.43, 2.44, 0.02], ["B", -2.43, -2.43, 0.02], ["B", 2.42, -0.02, 2.45], ["B", 0.02, -2.42, 2.45], ["B", -0.03, 2.43, 2.45], ["B", -2.42, 0.02, 2.45]], "0": [["As", -1.61, -1.1, 1.54], ["As", 1.1, 1.61, 1.54], ["As", -1.58, 1.59, -1.15], ["As", 1.48, -1.48, -1.56], ["B", 2.2, -2.2, 0.22], ["B", -0.27, -2.23, -2.27], ["B", 2.23, 0.28, -2.27], ["B", -0.23, -2.18, 2.6], ["B", 2.19, 0.24, 2.6], ["B", -2.66, -2.18, 0.2], ["B", 2.18, 2.67, 0.2], ["B", -2.65, 0.24, -2.23], ["B", -0.23, 2.66, -2.23], ["B", -2.63, 0.28, 2.59], ["B", -0.28, 2.64, 2.59], ["As", 0.96, -3.34, 1.37]]}}}, "notes": {"on all the methods": ["Charges from +2 to 0 were calculated, in a supercell of 54 atoms whose images lie 10.1 Å apart. There, at one mean-value k-point, away from Γ, VASP relaxed 33 defect structures with PBEsol, and then, with r²SCAN, the best at each charge that the defect held. A relaxation stops, often at its first step in the second functional, once it is predicted to gain under 4 meV more in the first or 8 meV in the second (16 after its first step), and that gain is counted. One that runs out of steps may have up to 50 meV left. The size correction (after Kumagai and Oba) uses a static permittivity of 9.4. Of the structures in PBEsol, 20 began from random distortions, at charges of +2, +1 and 0. Where PBEsol left other forms near the best there, the lowest few were relaxed in r²SCAN too. Last, one in PBEsol began from the best structure of a nearby charge. That stage found no clearly lower state that is counted.", "No run was made at a negative charge, since the search stops where PBEsol shows no level of the defect's own for more electrons, so such a state isn't ruled out.", "Only the nearest neighbours are listed, so longer bonds may be left out.", "Every value leaves out spin–orbit coupling, which in r²SCAN narrows the host's gap by 0.07 eV (5%).", "The host was relaxed with its symmetry kept. On a coarser k-mesh that both codes took, VASP's gap with the supercell's PAW files differs from our DFT code's in HSE06 by +0.004 eV (+0.2%), and in DD-RSH-CAM by +0.047 eV (+2.6%). The conduction-band bottom is set by our DFT code's gap, so depths below it from VASP's cells would change by as much against VASP's own.", "DD-RSH-CAM's share of exact exchange comes from the electronic permittivity in r²SCAN, and wasn't made self-consistent. Fitted to the screening in the random-phase approximation on r²SCAN's bands, its inverse range is 1.37 Å⁻¹.", "The search can still miss a lower structure. In 91 settled defects of a random sample, twelve further random starting structures at each charge that they held lowered the least energy at some Fermi level by over 0.1 eV in 11, in r²SCAN's first supercell. The median of those falls was 0.4 eV (17% of the gap), and the largest 1.9 eV. Counting unstable charges too, 27 of 424 states fell by over 0.1 eV. This record's values include no such further random structures.", "To scale any error here, 0.1 eV is 5.5% of this crystal's gap in HSE06. The tests and other runs of ours that the methods' notes cite mostly used earlier builds of the programs."], "on r²SCAN": ["Aligned by the mean electrostatic potential, HSE06's valence-band top lies 0.30 eV below r²SCAN's, and its conduction-band bottom 0.15 eV above r²SCAN's, whose gap is 1.37 eV with the supercell's settings. Unless it is said below, a deep level stays put while those edges move, so its depth changes by that edge's shift.", "With r²SCAN, VASP also relaxed the states that are stable or nearly so in a larger supercell, of 128 atoms whose images lie 13.5 Å apart, and corrected them likewise. That changed their energies by −0.20 eV at +2, −0.27 eV at +1 and −0.25 eV at 0. In that cell they and the perfect crystal were last relaxed with four k-points in place of one, which by itself changed their energies by up to 0.05 eV. The results include those changes, while the structures and the relaxation that follows a capture are the first cell's. Any other charge takes the change of the nearest one that was repeated. Counting from the valence-band top, the first cell alone gave (+2/+1) at 1.01 eV; (+1/0) at 1.39 eV. A still larger cell might move the formation energy by up to as much again, either way.", "At a charge of +2, it has 4 As at 2.43 Å, where B had 4 As at 2.07 Å. At a charge of +1, with one unpaired electron and 58% of the atoms' spin on four As and one Sb, it has 4 As at 2.46 Å, where B had 4 As at 2.07 Å.", "These energies put the crystal 23 meV per atom above its competing phases of other formulas, which is within the functional's error, so it is taken as level with them, which narrows the chemical potentials' range or fixes them.", "At a charge of +1 the defect can capture a hole from the valence-band top, which frees 0.94 eV. The atoms then move, by 0.9 amu^½ Å in mass-weighted distance, and give 0.09 eV to phonons, so the emission peaks at 0.85 eV. By the forces that set off that motion, the phonons' mean energy is 45 meV, and so the Huang–Rhys factor is 2.1. That makes the band 0.15 eV wide at half its height in the cold, and 0.18 eV at 300 K. The two states' parabolas cross 1.9 eV up, which is the classical barrier to capture without light. Any error in HSE06's gap passes into these energies. Stiff modes rule the phonons' mean energy, so the Huang–Rhys factor is a lower bound. In our tests of an earlier version of this method in GaN, emission peaks were 0.15 to 0.9 eV too low, or 4 to 26% of its gap.", "The supercell's shape and volume were held, and the strain around this Sb reaches its images, so the formation energies may be too high or too low.", "The size correction reaches 1.5 eV in the first supercell, so the energy at a charge of +2 is less sure.", "The chemical potentials rest on energies at 0 K in r²SCAN, by our DFT code, of the elements, the host and any competing phases, each relaxed within its symmetry and searched for lower magnetic states in small cells. Those phases were picked from lists of known and predicted crystals by earlier calculations and learned potentials' estimates, so one may have been missed. Unmeasured cells that seem to be only the host with a little of the guest weren't counted."], "on HSE06": ["Our DFT code then relaxed the perfect cell and three of the defect's structures in HSE06, on the same lattice. The perfect cell's atoms hardly moved. The valence-band top is the perfect cell's highest level, moved by HSE06's step from its k-point to the true top, and the gap of 1.8 eV is HSE06's by our DFT code.", "At each structure's end our DFT code searched for a lower electronic state, with the net spin free. The atoms were held in that search, so it can miss a state that is lower only once they have moved. For the states that count it found none more than 0.03 eV lower.", "With r²SCAN, VASP also relaxed the states that are stable or nearly so in a larger supercell, of 128 atoms whose images lie 13.5 Å apart, and corrected them likewise. That changed their energies by −0.20 eV at +2, −0.27 eV at +1 and −0.25 eV at 0. In that cell they and the perfect crystal were last relaxed with four k-points in place of one, which by itself changed their energies by up to 0.05 eV. HSE06 wasn't run in that cell, and its energies at those charges are given the same changes. Any other charge takes the change of the nearest one that was repeated.", "As the Fermi level rises through the gap, the defect's charge goes from +2 to +1, then 0. (+2/+1) lies 0.99 eV above the valence-band top and 0.84 eV below the conduction-band bottom. (+1/0) lies 1.42 eV above the valence-band top and 0.41 eV below the conduction-band bottom. No negative state was found to be stable in the gap.", "Counting from the valence-band top, the study from r²SCAN's energies, in the same gap, has (+2/+1) at 0.94 eV; (+1/0) at 1.41 eV.", "At a charge of +2, it has 4 As at 2.42 Å, where B had 4 As at 2.07 Å. At a charge of +1, with one unpaired electron and 42% of the atoms' spin on four As and one Sb, it has 4 As at 2.46 Å, where B had 4 As at 2.07 Å. At a charge of 0, it has 4 As at 2.46 to 2.64 Å, where B had 4 As at 2.07 Å, and lies 0.4 Å off the site, and one As atom has moved 0.9 Å away from the defect's site, and two As have formed a bond of 2.72 Å.", "The defect's own relaxation in HSE06 gained 0.00 eV at +2, 0.01 eV at +1 and 0.01 eV at 0.", "At a charge of +1 the defect can capture a hole from the valence-band top, which frees 0.99 eV. The atoms then move, by 1.2 amu^½ Å in mass-weighted distance, and give 0.08 eV to phonons, so the emission peaks at 0.91 eV. By the forces that set off that motion, the phonons' mean energy is 46 meV, and so the Huang–Rhys factor is 1.7. That makes the band 0.14 eV wide at half its height in the cold, and 0.16 eV at 300 K. The two states' parabolas cross 2.7 eV up, which is the classical barrier to capture without light. Any error in HSE06's gap passes into these energies. Stiff modes rule the phonons' mean energy, so the Huang–Rhys factor is a lower bound. This hybrid's light, as it's calculated here, wasn't checked against measurement."], "on DD-RSH-CAM": ["Our DFT code then relaxed the perfect cell and three of the defect's structures in DD-RSH-CAM, on the same lattice. The perfect cell's atoms hardly moved. The valence-band top is the perfect cell's highest level, moved by DD-RSH-CAM's step from its k-point to the true top, and the gap of 1.8 eV is DD-RSH-CAM's by our DFT code. DD-RSH-CAM's share of exact exchange falls from 100% at short range to 11% at long range, which is the inverse of the crystal's electronic permittivity, and is half way between at 0.3 Å.", "At each structure's end our DFT code searched for a lower electronic state, with the net spin free. The atoms were held in that search, so it can miss a state that is lower only once they have moved. For the states that count it found none more than 0.03 eV lower.", "With r²SCAN, VASP also relaxed the states that are stable or nearly so in a larger supercell, of 128 atoms whose images lie 13.5 Å apart, and corrected them likewise. That changed their energies by −0.20 eV at +2, −0.27 eV at +1 and −0.25 eV at 0. In that cell they and the perfect crystal were last relaxed with four k-points in place of one, which by itself changed their energies by up to 0.05 eV. DD-RSH-CAM wasn't run in that cell, and its energies at those charges are given the same changes. Any other charge takes the change of the nearest one that was repeated.", "As the Fermi level rises through the gap, the defect's charge goes from +2 to +1, then 0. (+2/+1) lies 0.93 eV above the valence-band top and 0.87 eV below the conduction-band bottom. (+1/0) lies 1.37 eV above the valence-band top and 0.42 eV below the conduction-band bottom. No negative state was found to be stable in the gap.", "Counting from the valence-band top, the study from r²SCAN's energies, in HSE06's gap of 1.8 eV, has (+2/+1) at 0.94 eV; (+1/0) at 1.41 eV. That puts (+2/+1) 0.88 eV and (+1/0) 0.42 eV below HSE06's conduction-band bottom.", "At a charge of +2, it has 4 As at 2.43 Å, where B had 4 As at 2.07 Å. At a charge of +1, with one unpaired electron and 39% of the atoms' spin on four As and one Sb, it has 4 As at 2.46 Å, where B had 4 As at 2.07 Å. At a charge of 0, it has 4 As at 2.47 to 2.62 Å, where B had 4 As at 2.07 Å, and lies 0.4 Å off the site, and one As atom has moved 0.9 Å away from the defect's site, and two As have formed a bond of 2.74 Å.", "The defect's own relaxation in DD-RSH-CAM gained 0.00 eV at +2, 0.00 eV at +1 and 0.00 eV at 0.", "At a charge of +1 the defect can capture a hole from the valence-band top, which frees 0.93 eV. The atoms then move, by 0.9 amu^½ Å in mass-weighted distance, and give 0.08 eV to phonons, so the emission peaks at 0.85 eV. By the forces that set off that motion, the phonons' mean energy is 45 meV, and so the Huang–Rhys factor is 1.7. That makes the band 0.14 eV wide at half its height in the cold, and 0.17 eV at 300 K. The two states' parabolas cross 2.3 eV up, which is the classical barrier to capture without light. Any error in DD-RSH-CAM's gap passes into these energies. Stiff modes rule the phonons' mean energy, so the Huang–Rhys factor is a lower bound. This hybrid's light, as it's calculated here, wasn't checked against measurement."]}, "run_times": ["HSE06 single point, with a search for lower states, in our DFT code, 2 runs (54 atoms): 43 to 76 s each on 8 vCPUs (AMD EPYC, Intel Xeon).", "HSE06 relaxation, with a search for lower states, in our DFT code, 4 runs (54 atoms): 43 to 415 s each on 8 vCPUs (AMD EPYC, Intel Xeon).", "HSE06 band edges of the host in our DFT code (2 atoms): 4 s on 16 vCPUs (AMD EPYC).", "DD-RSH-CAM single point, with a search for lower states, in our DFT code, 2 runs (54 atoms): 54 to 85 s each on 8 vCPUs (AMD EPYC, Intel Xeon).", "DD-RSH-CAM relaxation, with a search for lower states, in our DFT code, 4 runs (54 atoms): 68 to 369 s each on 8 vCPUs (AMD EPYC, Intel Xeon).", "DD-RSH-CAM band edges of the host in our DFT code (2 atoms): 4 s on 16 vCPUs (AMD EPYC).", "HSE06 single point of a reference in our DFT code, 2 runs (2 to 12 atoms): 18 s each on 8 vCPUs (AMD EPYC).", "r²SCAN single point, with a search for lower states, in our DFT code, 4 runs (54 atoms): 32 to 79 s each on 8 vCPUs (Intel Xeon).", "r²SCAN single point of a reference in our DFT code, 2 runs (2 to 12 atoms): 3 to 5 s each on 8 vCPUs (AMD EPYC).", "G₀W₀ of the host in our DFT code (2 atoms): 21 s on 16 vCPUs (Intel Xeon).", "G₀W₀ of a doped supercell in our DFT code, 2 runs (54 atoms): 52 to 72 s each on 16 vCPUs (Intel Xeon)."]}